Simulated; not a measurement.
{"material": "amorphous Al₄₅Si₂₅Ge₁₉La₁₁ oxide", "nominal_atomic_percent": {"Al": 16.54, "Ge": 6.99, "La": 4.04, "O": 63.24, "Si": 9.19}, "how_its_cells_were_made": "The learned potential PET-MAD-S 1.6 cooled 6 melts of about 99 atoms (starting temperature 3600 to 4100 K) at 79 to 90 K/ps, with its pressure corrected to DFT's, to 45% of their starting temperature, and then to 300 K in a few ps. VASP, in r²SCAN+rVV10 without spin, then relaxed each glass's atoms and volume at 0 K. Springs kept the hot anions from pairing. So fast a quench leaves more disorder than a real glass has, and the composition may really crystallise or unmix.", "cell": "Number 1 of 6. One cell's values scatter about the glass's.", "atoms_in_the_cell": {"Al": 16, "Ge": 7, "La": 4, "O": 62, "Si": 9}, "structure": {"method": "A learned potential's quench, last relaxed in r²SCAN+rVV10 by our DFT code.", "cubic_cell_side_angstrom": 10.637, "positions_angstrom": {"Al": [[5.26, 4.12, 9.94], [3.03, 8.38, 7.2], [0.12, 3.76, 8.41], [8.85, 2.16, 7.07], [3.78, 9.14, 4.25], [1.58, 2.71, 0.43], [8.22, 9.59, 2.12], [5.4, 6.6, 6.93], [8.29, 2.64, 10.27], [1.28, 3.43, 6.07], [10.44, 7.05, 7.84], [0.14, 0.28, 1.75], [7.36, 5.65, 9.23], [1.15, 5.68, 10.04], [5.79, 9.68, 10.6], [8.55, 1.84, 2.49]], "Ge": [[5.86, 1.04, 2.7], [3.59, 3.75, 2.22], [5.4, 8.15, 2.48], [10.63, 8.81, 3.88], [1.72, 6.73, 5.41], [3.75, 1.57, 4.6], [8.08, 6.57, 6.62]], "La": [[10.56, 4.75, 3.03], [7.24, 9.97, 5.54], [7.0, 4.78, 1.96], [2.85, 10.16, 0.58]], "O": [[7.04, 3.94, 9.96], [4.51, 9.56, 6.85], [2.7, 1.98, 9.93], [4.18, 7.23, 8.1], [5.11, 0.15, 1.4], [9.08, 3.06, 1.19], [0.81, 9.44, 2.48], [1.47, 7.41, 7.01], [9.05, 0.32, 1.38], [0.65, 7.16, 4.08], [0.16, 6.13, 0.81], [10.17, 1.24, 3.31], [5.48, 1.1, 4.49], [8.53, 3.41, 3.76], [1.85, 3.2, 7.73], [8.96, 6.23, 2.47], [7.45, 1.11, 10.08], [3.61, 1.31, 7.51], [2.62, 9.58, 8.46], [0.59, 10.12, 0.1], [7.7, 0.64, 7.52], [1.48, 5.0, 5.2], [6.91, 9.31, 9.32], [1.45, 1.37, 1.47], [5.49, 5.91, 9.91], [4.38, 5.65, 5.91], [9.33, 10.02, 9.06], [3.67, 8.64, 2.52], [4.74, 3.91, 0.95], [9.53, 7.61, 6.38], [2.81, 6.26, 10.16], [7.44, 0.27, 3.22], [9.44, 1.07, 5.8], [0.48, 9.99, 5.08], [6.78, 2.37, 2.08], [4.69, 0.03, 9.52], [9.31, 2.7, 8.8], [8.9, 8.87, 3.63], [7.52, 3.0, 6.32], [6.1, 4.15, 4.45], [3.89, 2.12, 2.86], [5.55, 8.94, 4.1], [4.55, 8.28, 10.6], [8.75, 6.29, 8.28], [0.77, 3.87, 10.1], [3.1, 7.9, 5.34], [8.1, 6.15, 0.12], [8.29, 5.4, 5.29], [6.71, 8.87, 1.45], [3.79, 4.87, 3.51], [0.51, 5.5, 8.39], [6.69, 7.67, 6.29], [10.26, 3.45, 6.68], [0.18, 7.87, 9.35], [1.95, 3.96, 1.71], [1.31, 2.01, 5.03], [3.03, 0.03, 4.55], [5.71, 6.49, 2.48], [9.3, 8.42, 0.77], [6.6, 5.55, 7.6], [4.32, 3.62, 8.64], [3.73, 3.12, 5.46]], "Si": [[3.15, 2.54, 8.47], [4.21, 6.94, 9.76], [7.64, 3.92, 5.06], [0.07, 0.93, 4.84], [10.17, 9.13, 10.09], [9.31, 6.77, 0.97], [7.81, 10.61, 9.0], [4.55, 4.46, 4.89], [3.97, 10.47, 8.1]]}}, "density": {"method": "The volume that VASP's r²SCAN+rVV10 gave after the learned potential's quench.", "known_error": "It was 4% from the measured density (root mean square) in 45 oxide glasses and dense films.", "g_per_cm3": 3.78}, "thermal_conductivity": {"method": "Calculated by the harmonic theory of Allen and Feldman, in r²SCAN+rVV10 without spin, by our plane-wave PAW DFT code. That relaxed the cell's atoms again at its volume, to 0.003 eV/Å, and found its force constants by perturbation theory, at 500 eV and Γ. They were interpolated to 4×4×4 wavevectors, with the long-ranged forces of the Born charges. A mode's diffusivity sums its couplings to the others by the heat flux, and we gave that sum's delta function a Gaussian's standard deviation of 1.4 meV, which is four spacings of the lower half of the modes. The modes have Bose–Einstein statistics, and the structure is frozen at every temperature. Anharmonicity, the long free paths of sound waves, any electrons' heat and a film's interfaces are left out.", "known_error": "It usually reads low, and it failed its check on films. For about 55 bulk oxide glasses at room temperature, it gave a median 0.8 of the measured value, and 0.65 to 1.1 for eight in ten. About a quarter of those were measured as diffusivities, which we multiplied by our own heat capacities. For 19 oxide and nitride films the median was 0.8 too, but that range was 0.5 to 1.6, and it predicted the changes between one laboratory's films no better than assuming none. In–Zn and In–Ga–Zn oxides read 0.45 to 0.75, and no oxide of Hf or Zr could be checked. Other temperatures are nearly unchecked, and the cold values can be much lower still, as Si₃N₄'s was at 100 K.", "at_300_k_w_per_m_k": 0.897, "along_x_y_and_z_at_300_k_w_per_m_k": [0.89, 0.94, 0.862], "by_temperature_w_per_m_k": {"100 K": 0.411, "150 K": 0.595, "200 K": 0.729, "250 K": 0.826, "300 K": 0.897, "400 K": 0.991, "500 K": 1.05, "600 K": 1.08}}, "dielectric_response": {"method": "Perturbation theory in r²SCAN+rVV10 by our DFT code, on a shifted 2×2×2 mesh, with the ions' part from the harmonic modes at Γ. One soft mode can dominate that part in a cell.", "known_error": "These weren't themselves checked against measurements. In 356 oxide cells both constants were a median 2% above those of a method in VASP, whose static constant erred by about 25% against measured oxides. That one was 1.6 to 1.8 times too high for five of nine films with much La or Zr, and only 0.4 to 0.6 of the four highest measured constants, those of Nb₂O₅, SrTa₂O₆, LaLuO₃ and a bismuth borate.", "electronic_dielectric_constant": 2.94, "static_dielectric_constant": 9.81, "mean_born_charges_e": {"Al": 2.81, "Ge": 3.34, "La": 4.06, "O": -1.83, "Si": 3.2}}, "run_times": ["r²SCAN+rVV10 relaxation, perturbation theory with a field and Allen–Feldman sums in our DFT code (98 atoms): 370 s on 16 vCPUs (AMD EPYC)."]}